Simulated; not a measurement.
{"formula": "Eu3In2P4", "space_group": "Pnnm", "property": "the f ion's valence, multiplet and levels, and the gap that they leave", "method": {"name": "the Hubbard-I limit, starting from the crystal as relaxed in r²SCAN+rVV10", "program": "Elk 10.2.4; Quantum ESPRESSO 7.5 for the free ion's tabulated level and orbital", "run_in": "PBEsol", "as_run": ["Hubbard-I limit, from all-electron PBEsol without spin in Elk, with Eu's 4f electrons held in its core. The model omits their mixing with the bands, and their crystal field. The count is changed on every Eu at once, so a dilute one's levels may differ."], "by_quantity": ["band gap: PBEsol with Hubbard-I f levels; probably, if the other bands' is wider than in PBEsol", "effective moment of the f ion: the free ion's multiplets, at 300 K", "valence of the f ion: Hubbard-I limit"], "in_general": "All-electron PBEsol holds the f electrons in the core. Half an electron more or fewer gives the energy to gain or lose one. The free ion's multiplets are added, scaled to the lanthanides' measured spectra and ionisation energies (NIST). Mixing, crystal field and relaxation are left out. The loss energy is within 0.4 eV of EuO's and Ce₂O₃'s measured gaps, the gain energy 1 eV under Eu₂O₃'s (arXiv:1203.6771, cond-mat/0503667). Elk gives the crystal's levels, Quantum ESPRESSO the free ion's level and orbital, and TRIQS its multiplets. Our own scripts integrate the orbital's repulsion, add these up and choose the valence.", "caveats": ["The f level, and any gap that it sets, moves by about 0.3 eV with the size of the sphere in which the f electrons are held."]}, "notes": ["Hubbard-I limit, from all-electron PBEsol without spin in Elk, with Eu's 4f electrons held in its core. The model omits their mixing with the bands, and their crystal field. The count is changed on every Eu at once, so a dilute one's levels may differ.", "The free ion's ground multiplet is ⁸S7/2, with g = 1.99 and a saturated moment of 7.0 μB, and the next lies 3.2 eV higher. Its effective moment at 300 K is 7.9 μB."], "caution": "Some of these results are doubtful; see the notes after them.", "values": {"f_ion's_valence_in_the_Hubbard-I_limit": 2, "energy_to_lift_an_f_electron_into_the_empty_bands_in_the_Hubbard-I_limit_in_eV": 1.1, "energy_to_bring_an_electron_from_the_filled_bands_into_the_f_shell_in_the_Hubbard-I_limit_in_eV": null, "gap_in_the_Hubbard-I_limit_where_it_is_zero_or_a_4f_level_sets_it_in_eV": "0.9 (probably, if the other bands' is wider than in PBEsol)", "PBEsol_gap_of_the_bands_other_than_f_at_the_valence_in_the_Hubbard-I_limit_in_eV": 0.4, "free_f_ion's_effective_moment_at_300_K_in_μB": 7.9}, "structure": {"cell": {"a": 6.549, "b": 15.943, "c": 4.272}, "sites": [["Eu", "2a", 0, 0, 0], ["Eu", "4g", 0.2903, 0.1974, 0], ["In", "4g", 0.1425, 0.4114, 0], ["P", "4g", 0.2301, 0.8298, 0], ["P", "4g", 0.2472, 0.5692, 0]], "relaxed_in": "r²SCAN+rVV10", "starting_structure": "a measured one from the Crystallography Open Database"}, "notes_on_the_results": {"notes": ["Eu is divalent here, with seven 4f electrons. For each Eu, it would cost 1.1 eV to lift one into the empty bands. The cost of adding one to a divalent ion is too high to be calculated.", "The cost of lifting one is a mean over unlike sites: 0.9 eV for Eu1 and 1.2 eV for Eu2.", "With divalent Eu, the other bands have a gap of 0.4 eV, which PBEsol usually makes 1 to 2 eV too small. Since the other bands' true gap is wider, the smallest is probably that from Eu1's 4f to the empty bands, here 0.9 eV."], "on_the_method": {"caveats": ["Since the other bands' true gap is wider, the smallest is probably that from Eu1's 4f to the empty bands, here 0.9 eV."]}}, "run_times": {"this_calculation": ["Elk, PBEsol all-electron ground state with f electrons in the core, 2 runs (18 atoms): 4.3 to 5.7 min each on 16 vCPUs (AMD EPYC)."]}}